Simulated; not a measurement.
{"formula": "LiCd2AlTe4", "space_group": "I-4", "property": "band gap under pressure", "method": {"name": "r²SCAN+rVV10, from cells of slightly less and more volume with the shape and atoms relaxed, at 0 K", "program": "dft", "known_error": "In our tests of r²SCAN on nine mostly stiff crystals without moments, the gap's dE/d ln V was on average 1.0 eV from the measured one and its dE/dP 7 meV per GPa, though a soft crystal's error per GPa can be many times that."}, "notes": ["The slopes leave out spin–orbit coupling, which can change them.", "The remaining notes are on the crystal's structure and ground state.", "The gap in r²SCAN+rVV10 is typically 20 to 30% too narrow, by our tests.", "With spin–orbit coupling a gap in r²SCAN+rVV10 is usually too narrow, so it needn't be nearer the real one than the gap without."], "structure": {"cell": {"a": 6.323, "c": 12.721}, "sites": [["Li", "2a", 0, 0, 0], ["Cd", "2b", 0, 0, 0.5], ["Cd", "2c", 0, 0.5, 0.25], ["Al", "2d", 0, 0.5, 0.75], ["Te", "8g", 0.2272, 0.2564, 0.8732]], "relaxed_in": "r²SCAN+rVV10", "starting_structure": "a calculated one from the Alexandria database"}, "values": {"gap_slope_with_pressure_meV_per_GPa": 97.3, "gap_slope_with_log_volume_eV": -3.62, "least_direct_gap_slope_with_log_volume_eV": -3.62, "hydrostatic_bulk_modulus_GPa": 37.2}, "ground_state": {"method": "r²SCAN+rVV10", "program": "dft", "energy_above_hull_meV_per_atom": 2, "band_gap_eV": 1.99, "band_gap_with_spin_orbit_eV": 1.73, "magnetic_order": "none"}, "notes_on_the_results": {"notes": ["With 2% less and more volume (steps of 0.02 in ln V), and the shape and atoms relaxed, the pressure changes by +0.78 and −0.71 GPa, which is a bulk modulus of 37.2 GPa. Each 1% of volume changes a by 0.33% and c by 0.35%.", "The r²SCAN+rVV10 gap changes by +72 meV when squeezed and by −73 meV when stretched, so dE/d ln V is −3.62 eV and dE/dP is 97.3 meV per GPa.", "The gap stays direct, so the least direct gap has nearly the same slope."]}, "run_times": {"this_property": ["r²SCAN+rVV10 relaxation in a fixed cell, 5 runs (8 atoms, 144 k-points): from 9 s (1 step) to 19 s (3 steps) on 16 vCPUs (Intel Xeon), summing to 71 s.", "r²SCAN+rVV10 single point with band energies, 3 runs (8 atoms, bands at 37 k-points): from 15 s (36 k-points) to 21 s (32 k-points) on 4 vCPUs (Intel Xeon), summing to 57 s.", "Together these used 23 vCPU-minutes."]}}